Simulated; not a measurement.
{"formula": "Co4IrS8", "space_group": "C2/m", "property": "Mössbauer parameters", "of": {"nucleus": "193Ir"}, "method": {"name": "r²SCAN", "program": "dft", "known_error": "These runs use the DFT code's usual PAW data, as the ground state did."}, "notes": ["The hyperfine field rests on the calculated magnetic order, leaves out its orbital and dipolar parts, which can be as large, and isn't given as a value. It has hardly been tested at this nucleus, and may be several times off.", "Spin–orbit coupling is left out, which can move the gradients at and beside Ir. In our tests it moved some heavy elements' by next to nothing, and Bi's in Bi₂Se₃ by over half.", "The gradients are those of the magnetic state, whose order, uneven filling of the orbitals or slight distortion can give a site a gradient or an asymmetry that the structure's symmetry forbids.", "The gradient at Ir depends on how its open d shell is filled, which spin–orbit coupling, left out here, can change. In our tests on four salts of Fe with nearly degenerate d orbitals, the splittings were mostly 1.6 to 3 times too large.", "The remaining notes are on the crystal's structure and ground state.", "The magnetic orders were compared without spin–orbit coupling, which is strong on Ir, and can change which is lowest.", "r²SCAN can give a metal moments that are too large, or that the real one lacks, and can choose the wrong order."], "caution": "The crystal's structure or ground state is in some doubt; see the notes after the results.", "values": {"sites": {"Ir": {"isomer_shift_mm_per_s": -0.88, "quadrupole_splitting_mm_per_s": 1.12, "Vzz_1e21_V_per_m2": 7.08, "asymmetry": 0.42, "Vzz_axis": "along a", "contact_hyperfine_field_T": null}}}, "structure": {"cell": {"a": 10.315, "b": 6.726, "c": 7.707, "beta": 131.34}, "sites": [["Co", "4g", 0, 0.2654, 0], ["Co", "4i", 0.2692, 0, 0.5098], ["Ir", "2c", 0, 0, 0.5], ["S", "4i", 0.0191, 0, 0.8263], ["S", "4i", 0.4625, 0, 0.1616], ["S", "8j", 0.2215, 0.2423, 0.6677]], "relaxed_in": "r²SCAN", "starting_structure": "a calculated one from the Alexandria database"}, "ground_state": {"method": "r²SCAN", "program": "dft", "energy_above_hull_meV_per_atom": 81, "magnetic_order": "antiferromagnetic", "kind_of_order_is_decided_in_this_method": false}, "notes_on_the_results": {"notes": ["The parameters are for atoms at rest. Velocities are for the γ ray of 73 keV. The splitting has the sign of eQVzz, for the ground level's tabulated quadrupole moment Q of +751 mb (Stone, IAEA, INDC(NDS)-0833, 2021).", "At Ir the calculation gives a contact hyperfine field of size 22.3 T.", "By Löwdin's projections in the DFT code, Ir's d orbitals hold 7.76 electrons, and dxy + dx²−y² − (dxz + dyz)/2 − dz² is +0.17, with z along the axis of Vzz. These counts move charge from anions to cations, so they compare only between sites with like neighbours, and to about 0.03 electron. A positive imbalance makes Vzz more positive, but uneven p orbitals, which aren't counted, often outweigh it.", "The isomer shift is against Ir metal, from the density at the nucleus by a straight line that is fitted to the measured shifts of 7 sites. So few sites make the known error itself unsure, and five of them are complex ions, which we calculated in salts of our own choice.", "The remaining notes are on the crystal's structure and ground state.", "The magnetic order is undecided, since the lowest states are too close to rank with confidence.", "The ground state's bands, in r²SCAN, touch or overlap only slightly, and that functional can close a real gap."]}, "run_times": {"this_property": ["r²SCAN single point with electric field gradients (26 atoms, 288 k-points, spin-polarised): 4.0 min on 16 vCPUs (Intel Xeon).", "r²SCAN single point with electric field gradients on a coarser k-mesh as a check (26 atoms, 128 k-points, spin-polarised): 93 s on 16 vCPUs (Intel Xeon).", "r²SCAN single point (26 atoms, 256 k-points, spin-polarised): 3.5 min on 16 vCPUs (AMD EPYC).", "Together these used 2.4 vCPU-hours."]}}